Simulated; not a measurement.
{"formula": "VMn2Pd5", "space_group": "Pbam", "property": "magnetic ground state among collinear orders", "method": {"name": "r²SCAN", "program": "dft", "known_error": "On metals of V to Ni other than oxides and halides in our tests, it told rightly whether a magnet has a net moment or is an antiferromagnet in 82 of 96, made strong magnets' net moments 14% too large on average, and gave moments to 13 of 22 that have no magnetic order. Its competing phases and elements may have used any of our builds. Put on one zero, their energies agreed within 0.13 meV per atom in nine of ten, but about one magnetic run in fifty ended in another state."}, "notes": ["The moments are spins alone, and a site's is that within a sphere whose radius is about 0.4 of its atom's shortest bond.", "A label such as Pd1 counts that element's sites, in the structure's order.", "Moments that are too large can reverse the polarisation's sign, as they do in iron.", "In our tests r²SCAN made most magnetic metals' net moments too large, a few by over half. A weak moment can be several times too large, and even a large one may not be real."], "caution": "Some of these results are doubtful; see the notes after them.", "structure": {"cell": {"a": 5.481, "b": 10.958, "c": 3.929}, "sites": [["V", "2a", 0, 0, 0], ["Mn", "4h", 0.2258, 0.3696, 0.5], ["Pd", "2c", 0, 0.5, 0], ["Pd", "4g", 0.0266, 0.7551, 0], ["Pd", "4h", 0.2271, 0.1173, 0.5]], "relaxed_in": "r²SCAN", "starting_structure": "a calculated one from the Alexandria database"}, "values": {"magnetic_order": "ferrimagnetic", "kind_of_order_is_decided_in_this_method": true, "net_moment_μB_per_formula_unit": 6.45, "magnetisation_T": 0.64, "site_moments_μB": {"V": -2.1, "Mn": 4.07, "Pd1": 0.12, "Pd2": 0.15, "Pd3": 0.13}, "spin_polarisation_at_fermi_level_percent": -60, "list_of_orders": [{"order": "the ground state's order (spins opposed in all of the Mn–V pairs at 2.86 Å, none of the Mn–Mn pairs at 3.79 Å and all of the Mn–V pairs at 4.67 Å)", "energy_meV_per_magnetic_atom": -190}, {"order": "spins opposed in all of the Mn–V pairs at 2.86 Å, 2/3 of the Mn–Mn pairs at 3.79 Å and half of the Mn–V pairs at 4.67 Å", "energy_meV_per_magnetic_atom": -154}, {"order": "spins opposed in all of the Mn–V pairs at 2.86 Å, 2/3 of the Mn–Mn pairs at 3.79 Å and 1/4 of the Mn–V pairs at 4.67 Å", "energy_meV_per_magnetic_atom": -124}, {"order": "parallel spins", "energy_meV_per_magnetic_atom": 0}]}, "ground_state": {"method": "r²SCAN", "program": "dft", "energy_above_hull_meV_per_atom": 30}, "notes_on_the_results": {"notes": ["By their coarse meshes of k-points, the list's energies can be several meV off.", "The polarisation is averaged over about 0.1 eV, and is negative since it favours the minority spin.", "Spins are opposed in all of the Mn–V pairs at 2.86 Å and in none of the Mn–Mn pairs at 3.79 Å.", "This is the lowest state found from 31 collinear starts. The list's distances and energies, per V or Mn atom, are from rougher runs with fewer k-points, on one structure close to the final one. With the two compared states relaxed and with the full k-points, this state lies 139 meV per V or Mn atom below parallel spins. The list leaves out further states, from −71 up."]}}